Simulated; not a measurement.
{"formula": "NaPmSe2", "space_group": "R-3m", "property": "electric field gradients and quadrupole couplings", "method": {"name": "r²SCAN+rVV10", "program": "our DFT code", "known_error": "In our tests on 74 crystals, 83 quadrupole couplings of various elements lay typically 10% from the measured ones, and within 25% four times in five, though small ones can be far off."}, "notes": ["The gradients are for atoms at rest. Vzz is the tensor's principal value of largest size. A coupling is the size of eQVzz/h, for the isotope's tabulated quadrupole moment Q (Stone, IAEA, INDC(NDS)-0833, 2021).", "Any hyperfine field from the 4f moments of Pm is left out.", "The remaining notes are on the crystal's structure and ground state.", "Pm is calculated as trivalent, with its 4f electrons held in the core, so their moment and levels are left out. Its PAW file is pslibrary's, regenerated with an added f projector that was set by agreement with VASP.", "The gap in r²SCAN+rVV10 is usually too narrow, but the 4f levels that are left out, above all Pr's and Tb's, can really lie inside a wide gap, and make the real one narrower still."], "values": {"sites": {"Na": {"Vzz_1e21_V_per_m2": -0.022, "asymmetry": 0.0, "Vzz_axis": "along c", "isotope": "23Na", "quadrupole_coupling_size_MHz": 0.056, "highest_NQR_line_MHz": 0.028}, "Pm": {"Vzz_1e21_V_per_m2": null}, "Se": {"Vzz_1e21_V_per_m2": -0.064, "asymmetry": 0.0}}}, "structure": {"cell": {"a": 4.218, "c": 20.627}, "sites": [["Na", "3a", 0, 0, 0], ["Pm", "3b", 0, 0, 0.5], ["Se", "6c", 0, 0, 0.2463]], "relaxed_in": "r²SCAN+rVV10", "starting_structure": "a calculated one from the Alexandria database"}, "ground_state": {"method": "r²SCAN+rVV10", "program": "our DFT code", "energy_above_hull_meV_per_atom": 0, "magnetic_order_without_4f_moments": "none"}, "notes_on_the_results": {"notes": ["In 10²¹ V/m², Vzz comes out as +1.66 (asymmetry 0.00) at Pm. That isn't given as a value, since the 4f electrons are frozen as a round shell, which leaves out their own gradient."]}, "run_times": {"this_property": ["Our DFT code, r²SCAN+rVV10 single point with electric field gradients (4 atoms, 392 k-points): 17 s on 4 vCPUs (Intel Xeon)."]}}